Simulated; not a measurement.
{"formula": "La2Cl3", "space_group": "C2/m", "property": "relaxed structure and formation energy", "method": {"name": "r²SCAN+rVV10", "program": "dft"}, "notes": ["A learned potential took the relaxation's first steps, and DFT finished it. No distortion of lower symmetry was looked for, except any that an order of spins or orbitals brings, so the crystal may be unstable against one.", "The hull is built from a list of measured and predicted phases of these elements, in the same method. Most of those were relaxed by a learned potential and then loosely by DFT, which in a few left the potential's cell as it was.", "A label such as La1 counts that element's sites, in the structure's order.", "The formation energy is relative to double hcp La and Cl₂ molecules.", "Our list of phases has no other structure of this formula, so none was compared."], "caution": "Some of these results are doubtful; see the notes after them.", "structure": {"cell": {"a": 15.604, "b": 4.15, "c": 10.523, "beta": 115.93}, "sites": [["La", "4i", 0.0936, 0, 0.4433], ["La", "4i", 0.3599, 0, 0.1983], ["Cl", "4i", 0.1557, 0, 0.013], ["Cl", "4i", 0.2701, 0, 0.3828], ["Cl", "4i", 0.4483, 0, 0.7688]], "relaxed_in": "r²SCAN+rVV10", "before_relaxation": {"source": "a calculated one, made by putting other elements into a structure from the Materials Project or the Crystallography Open Database and relaxing it with the learned potential PET-OMat", "space_group": "C2/m", "cell": {"a": 15.987, "b": 4.139, "c": 10.719, "beta": 116.44}, "sites": [["La", "4i", 0.0932, 0, 0.4482], ["La", "4i", 0.36, 0, 0.2009], ["Cl", "4i", 0.1596, 0, 0.0096], ["Cl", "4i", 0.2718, 0, 0.3836], ["Cl", "4i", 0.4514, 0, 0.7613]]}}, "values": {"formation_energy_eV_per_atom": -2.274, "energy_above_hull_meV_per_atom": 47, "cohesive_energy_eV_per_atom": 4.75, "band_gap_eV": 0.34, "gap_is_direct": false, "least_direct_gap_eV": 0.44, "density_g_per_cm3": 4.16, "volume_Å3_per_atom": 30.64, "magnetic_order": "none", "dimensions_of_bonding": 3, "is_polar": false, "nearest_neighbours_Å": {"La–Cl": 2.85}, "neighbours": {"La1": "5 Cl (2 at 2.90, 2 at 2.96 and 1 at 3.09 Å) and 7 La at 3.61 to 4.15 Å", "La2": "5 Cl at 2.85 to 2.97 Å and 6 La (2 at 4.00, 2 at 4.08 and 2 at 4.15 Å)", "Cl1": "3 La (1 at 2.92 and 2 at 2.97 Å)", "Cl2": "4 La (1 at 2.85, 2 at 2.96 and 1 at 3.09 Å)", "Cl3": "3 La (1 at 2.86 and 2 at 2.90 Å)"}, "lowest_mixture_of_other_formulas": [{"formula": "LaCl", "space_group": "P6_3/mmc", "share_of_atoms": 0.6, "formation_energy_eV_per_atom": -1.954, "structure_is_by_analogy": true}, {"formula": "LaCl3", "space_group": "P6_3/m", "share_of_atoms": 0.4, "formation_energy_eV_per_atom": -2.871, "structure_is_from": "the Materials Project"}], "energy_above_that_mixture_meV_per_atom": 47}, "notes_on_the_results": {"notes": ["With a gap as narrow as this crystal's, r²SCAN+rVV10 can put the wrong valley lowest, as it does in Ge.", "Through its 5 Cl, La1 shares edges with 4 La, and corners with 5 La (La–Cl–La 88 to 153°). Through its 5 Cl, La2 shares edges with 2 La, and corners with 7 La (La–Cl–La 88 to 153°).", "No moments survive from a start with parallel spins.", "The band gap is indirect, from a point near k = (0.03, 0.44, −0.47) to the zone-boundary point k = (1, 0, −0.5). The least direct gap lies at a point near k = (1, 0.43, 0). Here k is in the reciprocal axes of the conventional cell.", "In r²SCAN+rVV10, a gap as narrow as this crystal's is often half the real one, or less."], "on_the_method": {"known_error": "On compounds with a large volume per atom in our tests, it missed measured formation enthalpies by 0.06 eV per atom and volumes by 1.7% on average. Its competing phases and elements may have used any of our builds. Put on one zero, their energies agreed within 0.13 meV per atom in nine of ten, but about one magnetic run in fifty ended in another state."}}, "run_times": {"relaxation_and_ground_state": ["The learned potential PET-MAD, first guess at the structure, which DFT may not use (10 atoms): 11 s on 4 vCPUs (AMD EPYC).", "r²SCAN+rVV10 single point, 3 runs (10 atoms): from 11 s (48 k-points, light settings) to 40 s (36 k-points, spin-polarised) on 4 vCPUs (Intel Xeon), summing to 73 s.", "r²SCAN+rVV10 single point, 2 runs (10 atoms): 4 s (144 k-points) and 16 s (160 k-points) on 16 vCPUs.", "r²SCAN+rVV10 relaxation (10 atoms, 81 k-points, 7 steps): 6 s on 16 vCPUs (AMD EPYC).", "r²SCAN+rVV10 single point with band energies, 3 runs (10 atoms, 96 k-points): from 6 s (bands at 133 k-points) to 13 s (bands at 15 k-points) on 16 vCPUs, summing to 31 s.", "Together these used 21 vCPU-minutes."]}}